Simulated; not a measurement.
{"formula": "Sn6AsTe3Se2", "space_group": "C2/m", "property": "Mössbauer parameters", "of": {"nucleus": "119Sn"}, "method": {"name": "r²SCAN+rVV10", "program": "dft", "known_error": "In our tests its isomer shifts missed 27 measured ones by 0.12 mm/s on average, and its splittings were typically a quarter off, and too large for tin(II)."}, "notes": ["The parameters are for atoms at rest. Velocities are for the γ ray of 23.87 keV. The splitting has the sign of eQVzz, for the excited level's tabulated quadrupole moment Q of −132 mb (Stone, IAEA, INDC(NDS)-0833, 2021). A site's number counts its element's sites in the structure's order.", "The isomer shift is against CaSnO₃ or SnO₂, from the density at the nucleus by a straight line that is fitted to the measured shifts of 27 sites. How well it ranks similar crystals hasn't been tested.", "Spin–orbit coupling is left out, which can move the gradients at and beside Sn and Te. In our tests it moved some heavy elements' by next to nothing, and Bi's in Bi₂Se₃ by over half."], "structure": {"cell": {"a": 7.453, "b": 12.937, "c": 7.486, "beta": 109.33}, "sites": [["Sn", "4i", 0.2454, 0, 0.7668], ["Sn", "8j", 0.2379, 0.1614, 0.2281], ["As", "2a", 0, 0, 0], ["Te", "2d", 0, 0.5, 0.5], ["Te", "4h", 0, 0.1668, 0.5], ["Se", "4g", 0, 0.3321, 0]], "relaxed_in": "r²SCAN+rVV10", "starting_structure": "a calculated one from the Alexandria database"}, "values": {"sites": {"Sn1": {"isomer_shift_mm_per_s": 3.32, "quadrupole_splitting_mm_per_s": 0.46, "Vzz_1e21_V_per_m2": -5.53, "asymmetry": 0.02, "Vzz_axis": "along its bonds to As and Te"}, "Sn2": {"isomer_shift_mm_per_s": 3.34, "quadrupole_splitting_mm_per_s": 0.45, "Vzz_1e21_V_per_m2": -5.47, "asymmetry": 0.04, "Vzz_axis": "along its bonds to As and Te"}}, "mean_isomer_shift_mm_per_s": 3.33}, "ground_state": {"method": "r²SCAN+rVV10", "program": "dft", "energy_above_hull_meV_per_atom": 35, "magnetic_order": "none"}, "notes_on_the_results": {"notes": ["By Löwdin's projections, Sn1's valence shell holds 1.82 s and 1.95 p electrons, of which the p orbital along the axis of Vzz holds 0.68 electrons, and the two across it 0.63 each on average; Sn2's valence shell holds 1.82 s and 1.94 p electrons, of which the p orbital along the axis of Vzz holds 0.68 electrons, and the two across it 0.63 each on average. These counts move charge from anions to cations, so they compare only between sites with like neighbours, and to about 0.03 electron. In our tests an imbalance of under 0.2 electron followed the gradient poorly. In a few test crystals an s electron was worth about +3.6 mm/s of shift, and a p electron −0.4."]}, "run_times": {"this_property": ["r²SCAN+rVV10 single point with electric field gradients, 2 runs (12 atoms): 24 s (288 k-points) and 27 s (576 k-points) on 16 vCPUs (AMD EPYC).", "r²SCAN+rVV10 single point (12 atoms, 288 k-points): 67 s on 16 vCPUs (AMD EPYC).", "Together these used 31 vCPU-minutes."]}}